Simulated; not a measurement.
{"formula": "Zr3NiRu2Ga3", "space_group": "P-62m", "property": "Bader charges", "method": {"name": "r²SCAN, with Bader's analysis of the density", "program": "our DFT code", "known_error": "In our tests on over 100 crystals, our DFT code's and VASP's mean charges of an element differed by 0.01 e in the median, and by about 0.3 e at most, in perchlorates, where our DFT code's match a calculation with all the electrons."}, "notes": ["A Bader charge is not an oxidation state: in a salt it's usually smaller, and in an alloy it also counts how the atoms share the space.", "Our own script averages the atoms' charges, and gives any maximum of the density on a bond between two like atoms of a non-metal or metalloid to those atoms.", "Electrons between the atoms, as in an electride, count as an atom's unless the density has a maximum there."], "values": {"mean_charges_e": {"Zr": 1.55, "Ni": -0.91, "Ru": -1.57, "Ga": -0.2}, "mean_basin_volumes_Å3": {"Zr": 13.7, "Ni": 15.3, "Ru": 21.6, "Ga": 16.1}}, "structure": {"cell": {"a": 7.136, "c": 3.352}, "sites": [["Zr", "3f", 0.3992, 0, 0], ["Ni", "1a", 0, 0, 0], ["Ru", "2d", "1/3", "2/3", 0.5], ["Ga", "3g", 0.7448, 0, 0.5]], "relaxed_in": "r²SCAN", "starting_structure": "a calculated one from the Open Quantum Materials Database"}, "ground_state": {"method": "r²SCAN", "program": "our DFT code", "energy_above_hull_meV_per_atom": 35, "magnetic_order": "none"}, "run_times": {"this_property": ["Our DFT code, r²SCAN single point with Bader charges (9 atoms, 735 k-points): 44 s on 4 vCPUs (AMD EPYC)."]}}